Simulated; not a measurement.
{"formula": "SrMgCu2Ge2", "space_group": "P-3m1", "property": "relaxed structure and formation energy", "method": {"name": "r²SCAN", "program": "dft", "known_error": "On alloys and other crystals with few anions or none in our tests, it missed measured formation enthalpies by 0.05 eV per atom and volumes by 1.5% on average. Its competing phases and elements may have used any of our builds. Put on one zero, their energies agreed within 0.13 meV per atom in nine of ten, but about one magnetic run in fifty ended in another state."}, "notes": ["A learned potential took the relaxation's first steps, and DFT finished it. No distortion of lower symmetry was looked for, except any that an order of spins or orbitals brings, so the crystal may be unstable against one.", "The hull is built from a list of measured and predicted phases of these elements, in the same method. Most of those were relaxed by a learned potential and then loosely by DFT, which in a few left the potential's cell as it was.", "In our tests the cohesive energies of 22 transition metals missed by 0.4 eV per atom on average, and a compound carries its elements' errors in proportion.", "The states at the Fermi level are averaged over about 0.1 eV.", "The formation energy is relative to fcc Sr (ferromagnetic in r²SCAN, unlike the real metal; the moments lower that metal by about 8 meV per Sr atom), hcp Mg, fcc Cu and diamond Ge.", "Our list of phases has no other structure of this formula, so none was compared."], "values": {"formation_energy_eV_per_atom": -0.368, "energy_above_hull_meV_per_atom": 46, "cohesive_energy_eV_per_atom": 3.54, "band_gap_eV": 0.0, "states_at_fermi_level_per_eV_per_atom": 0.4, "unenhanced_sommerfeld_coefficient_mJ_per_K2_per_mol_of_atoms": 0.93, "density_g_per_cm3": 5.6, "volume_Å3_per_atom": 18.99, "magnetic_order": "none", "dimensions_of_bonding": 3, "is_polar": false, "nearest_neighbours_Å": {"Cu–Ge": 2.47, "Mg–Cu": 2.73, "Sr–Ge": 3.24}, "neighbours": {"Sr": "6 Ge at 3.24 Å and 6 Cu at 3.47 Å", "Mg": "6 Cu at 2.73 Å and 6 Ge at 2.89 Å", "Cu": "4 Ge (3 at 2.47 and 1 at 2.75 Å), 3 Mg at 2.73 Å, 3 Cu at 3.44 Å and 3 Sr at 3.47 Å", "Ge": "4 Cu (3 at 2.47 and 1 at 2.75 Å), 3 Mg at 2.89 Å and 3 Sr at 3.24 Å"}, "shortest_distances_of_other_pairs_Å": {"Sr–Mg": 3.67, "Ge–Ge": 3.93}, "lowest_mixture_of_other_formulas": [{"formula": "Mg2Cu3Ge", "space_group": "P6_3/mmc", "share_of_atoms": 0.5, "formation_energy_eV_per_atom": -0.211, "structure_is_from": "the Materials Project"}, {"formula": "Sr2CuGe3", "space_group": "Fmmm", "share_of_atoms": 0.5, "formation_energy_eV_per_atom": -0.617, "structure_is_from": "Alexandria"}], "energy_above_that_mixture_meV_per_atom": 46}, "structure": {"cell": {"a": 4.234, "c": 7.34}, "sites": [["Sr", "1a", 0, 0, 0], ["Mg", "1b", 0, 0, 0.5], ["Cu", "2d", "1/3", "2/3", 0.3353], ["Ge", "2d", "1/3", "2/3", 0.7095]], "relaxed_in": "r²SCAN", "before_relaxation": {"source": "a calculated one from the Alexandria database", "space_group": "P-3m1", "cell": {"a": 4.277, "c": 7.367}, "sites": [["Sr", "1a", 0, 0, 0], ["Mg", "1b", 0, 0, 0.5], ["Cu", "2d", "1/3", "2/3", 0.3339], ["Ge", "2d", "1/3", "2/3", 0.7126]]}}, "notes_on_the_results": {"notes": ["No lower state came from starting with parallel or opposed spins."]}, "run_times": {"relaxation_and_ground_state": ["The learned potential PET-MAD, first guess at the structure, which DFT may not use (6 atoms): 22 s on 4 vCPUs (AMD EPYC).", "r²SCAN single point, 11 runs: from 7 s (6 atoms, 108 k-points, spin-polarised) to 24 s (12 atoms, 225 k-points, spin-polarised, light settings) on 4 vCPUs (AMD EPYC), summing to 2.2 min.", "r²SCAN single point, 2 runs (12 atoms, 250 k-points, spin-polarised, light settings): 19 to 22 s each on 16 vCPUs (AMD EPYC).", "r²SCAN relaxation (6 atoms, 375 k-points, 6 steps): 17 s on 4 vCPUs (AMD EPYC).", "r²SCAN relaxation (6 atoms, 972 k-points, 5 steps): 10 s on 16 vCPUs (AMD EPYC).", "r²SCAN single point with band energies (6 atoms, 450 k-points, bands at 238 k-points): 22 s on 4 vCPUs (AMD EPYC).", "Together these used 26 vCPU-minutes."]}}